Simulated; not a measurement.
{"formula": "Hf2Al4C5", "space_group": "R-3m", "property": "surface energy and work function", "of": {"face": "(0 1 -1 5)", "termination": "Al, with 2 C at 0.62 Å beneath it as cut"}, "method": {"name": "r²SCAN on a slab", "program": "dft", "known_error": "In our r²SCAN tests, work functions were 0.2 eV too low on average and up to 0.7 (37 faces of 16 crystals), and five elements' mean surface energies within 21% of measurement; compounds' are untested."}, "notes": ["The surface stress is rough: in our test on one face of a metal, it went from 0.8 to 1.9 N/m with the mesh and the thickness.", "The cut isn't flat, but goes round some atoms.", "The cut breaks 8.4 Al–C (1.95 to 2.12 Å) and 8.4 Hf–C (2.34 to 2.36 Å) bonds per nm², for the two new faces together.", "The slab is bare and stoichiometric. A learned potential (PET-OMat) chose its cut and starting positions, from which r²SCAN relaxed it. A reconstruction may have been missed, and no other thickness was tried.", "The values leave out spin–orbit coupling."], "structure": {"cell": {"a": 3.32, "c": 40.822}, "sites": [["Hf", "6c", 0, 0, 0.366], ["Al", "6c", 0, 0, 0.0887], ["Al", "6c", 0, 0, 0.1892], ["C", "3a", 0, 0, 0], ["C", "6c", 0, 0, 0.136], ["C", "6c", 0, 0, 0.2671]], "relaxed_in": "r²SCAN", "starting_structure": "a calculated one from the Materials Project", "slab": {"atoms": 44, "thickness_A": 10.8, "surface_cell": {"a": 3.32, "b": 14.52, "gamma": 83.4}}}, "values": {"surface_energy_J_per_m2": 1.75, "work_function_eV": 4.13, "tensile_surface_stress_averaged_over_directions_N_per_m": 1.1, "outer_atoms_move_out_from_slab_middle_A": {"Al": -0.22}}, "ground_state": {"method": "r²SCAN", "program": "dft", "energy_above_hull_meV_per_atom": 19, "magnetic_order": "none"}, "run_times": {"this_property": ["The learned potential PET-OMat, first guess at the structure, which DFT may not use (11 atoms): 10 s on 4 vCPUs (Intel Xeon).", "The learned potential PET-OMat, screening and relaxations of candidate slabs, 3 runs (at most 112 atoms): from 71 s (1 face) to 4.4 min (13 faces) on 16 vCPUs (AMD EPYC), summing to 8.3 min.", "r²SCAN relaxation in a fixed cell, 4 runs (cell with vacuum): from 8 s (11 atoms, 121 k-points, 3 steps) to 3.1 min (88 atoms, 18 k-points, 7 steps) on 16 vCPUs (AMD EPYC), summing to 5.8 min.", "r²SCAN single point (11 atoms, 289 k-points, cell with vacuum): 15 s on 4 vCPUs (AMD EPYC).", "r²SCAN single point, 7 runs: from 18 s (11 atoms, 1,445 k-points) to 3.4 min (88 atoms, 36 k-points, cell with vacuum) on 16 vCPUs (AMD EPYC), summing to 8.5 min.", "Together these used 6.0 vCPU-hours.", "These runs were for 4 cuts of its faces together."]}}